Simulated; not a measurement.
{"formula": "BaPdAsO6", "space_group": "P312", "property": "Bader charges", "method": {"name": "r²SCAN, with Bader's analysis of the density", "program": "our DFT code", "known_error": "In our tests on over 100 crystals, our DFT code's and VASP's mean charges of an element differed by 0.01 e in the median, and by about 0.3 e at most, in perchlorates, where our DFT code's match a calculation with all the electrons."}, "notes": ["A Bader charge is not an oxidation state: in a salt it's usually smaller, and in an alloy it also counts how the atoms share the space.", "Our own script averages the atoms' charges, and gives any maximum of the density on a bond between two like atoms of a non-metal or metalloid to those atoms.", "Electrons between the atoms, as in an electride, count as an atom's unless the density has a maximum there.", "The remaining notes are on the crystal's structure and ground state.", "Without a U, r²SCAN can turn an insulating oxide or halide with moments into a metal.", "r²SCAN can give a metal moments that are too large, or that the real one lacks, and can choose the wrong order."], "caution": "The crystal's structure or ground state is in some doubt; see the notes after the results.", "values": {"mean_charges_e": {"Ba": 1.71, "Pd": 1.61, "As": 2.85, "O": -1.03}, "mean_basin_volumes_Å3": {"Ba": 25.9, "Pd": 10.8, "As": 5.9, "O": 14.3}}, "structure": {"cell": {"a": 5.057, "c": 5.841}, "sites": [["Ba", "1a", 0, 0, 0], ["Pd", "1d", "1/3", "2/3", 0.5], ["As", "1f", "2/3", "1/3", 0.5], ["O", "6l", 0.3905, 0.0204, 0.6817]], "relaxed_in": "r²SCAN", "starting_structure": "a calculated one from the Alexandria database"}, "ground_state": {"method": "r²SCAN", "program": "our DFT code", "energy_above_hull_meV_per_atom": 111, "magnetic_order": "ferromagnetic", "kind_of_order_is_decided_in_this_method": false}, "notes_on_the_results": {"notes": ["The remaining notes are on the crystal's structure and ground state.", "The magnetic order is undecided, since the lowest states are too close to rank with confidence.", "The Pd ions lie on a symmetry axis and, by a rough count from the net moment, may have their d level partly filled. Uniform strains that split it led to no clearly lower state, but no run started from a Jahn–Teller distortion that alternates from ion to ion. So r²SCAN could have missed a gap that needs such a distortion, or an order of the orbitals or charges."]}, "run_times": {"this_property": ["Our DFT code, r²SCAN single point with Bader charges (9 atoms, 10×10×10 k-mesh, spin-polarised): 27 s on 16 vCPUs (AMD EPYC)."]}}